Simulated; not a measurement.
{"formula": "Ba4SrAl6", "space_group": "P-6m2", "property": "Bader charges", "method": {"name": "r²SCAN, with Bader's analysis of the density", "program": "our DFT code", "known_error": "In our tests on over 100 crystals, our DFT code's and VASP's mean charges of an element differed by 0.01 e in the median, and by about 0.3 e at most, in perchlorates, where our DFT code's match a calculation with all the electrons."}, "notes": ["Sites are numbered by element in the order of the structure's list, and are given only where an element's atoms differ by 0.05 e or more.", "A Bader charge is not an oxidation state: in a salt it's usually smaller, and in an alloy it also counts how the atoms share the space.", "Our own script averages the atoms' charges, and gives any maximum of the density on a bond between two like atoms of a non-metal or metalloid to those atoms.", "Electrons between the atoms, as in an electride, count as an atom's unless the density has a maximum there."], "structure": {"cell": {"a": 6.06, "c": 11.029}, "sites": [["Ba", "2g", 0, 0, 0.3258], ["Ba", "2h", "1/3", "2/3", 0.1985], ["Sr", "1e", "2/3", "1/3", 0], ["Al", "1a", 0, 0, 0], ["Al", "2i", "2/3", "1/3", 0.3232], ["Al", "3k", 0.4876, 0.5124, 0.5]], "relaxed_in": "r²SCAN", "starting_structure": "a calculated one from the Open Quantum Materials Database"}, "values": {"mean_charges_e": {"Ba": 1.03, "Sr": 1.24, "Al": -0.9}, "charges_of_unlike_sites_e": {"Al1": -2.09, "Al2": -0.88, "Al3": -0.51}, "mean_basin_volumes_Å3": {"Ba": 30.9, "Sr": 24.8, "Al": 33.7}}, "ground_state": {"method": "r²SCAN", "program": "our DFT code", "energy_above_hull_meV_per_atom": 19, "magnetic_order": "none"}, "run_times": {"this_property": ["Our DFT code, r²SCAN single point with Bader charges (11 atoms, 320 k-points): 28 s on 4 vCPUs (AMD EPYC)."]}}